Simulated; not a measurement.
{"formula": "Ba3CrNp2O9", "space_group": "P-3m1", "property": "relaxed structure and formation energy", "method": {"name": "r²SCAN", "program": "dft", "known_error": "On compounds of Pa to Cm in our tests, with or without rVV10, it missed over 50 measured formation enthalpies by 0.07 to 0.08 eV per atom and 147 volumes by 2.2% on average."}, "notes": ["A learned potential took the relaxation's first steps, and DFT finished it. No distortion of lower symmetry was looked for, except any that an order of spins or orbitals brings, so the crystal may be unstable against one.", "The values with spin–orbit coupling rest on a further run, with no atom moved and the spins started along c. All the others leave it out. With Pa to Cm we haven't tested the coupling's effect on the formation energy against measurement, and it can differ much between functionals and between programs.", "The hull is built from a list of measured and predicted phases of these elements, in the same method. Most of those were relaxed by a learned potential and then loosely by DFT, which in a few left the potential's cell as it was.", "In our tests the cohesive energies of 22 transition metals missed by 0.4 eV per atom on average, and a compound carries its elements' errors in proportion.", "In our tests the cohesive energies of Th to Cm missed by up to 1 eV per atom.", "A label such as Ba1 counts that element's sites, in the structure's order.", "Our list of phases has no other structure of this formula, so none was compared.", "A partly filled 5f shell has several states in r²SCAN, and a calculation can end in one that is up to 0.1 eV per atom above the lowest, with another gap and another ranking of the magnetic orders.", "The moments on neptunium are the spins alone, without the orbital moment, which opposes the spin and is usually as large or larger. The real moments on neptunium, and their order, may be quite different, or they may vanish.", "Neptunium has no stable isotope, so this crystal is radioactive.", "With spin–orbit coupling a gap in r²SCAN is usually too narrow, so it needn't be nearer the real one than the gap without.", "r²SCAN can choose the wrong magnetic order, or give one to a crystal that really has none."], "caution": "Some of these results are doubtful; see the notes after them.", "values": {"formation_energy_eV_per_atom": -3.194, "energy_above_hull_meV_per_atom": 4, "cohesive_energy_eV_per_atom": 6.12, "band_gap_eV": 0.53, "gap_is_direct": false, "least_direct_gap_eV": 0.57, "density_g_per_cm3": 7.86, "volume_Å3_per_atom": 15.24, "magnetic_order": "ferrimagnetic", "kind_of_order_is_decided_in_this_method": true, "net_moment_μB_per_formula_unit": 2.0, "formation_energy_with_spin_orbit_eV_per_atom": -3.209, "band_gap_with_spin_orbit_eV": 0.36, "dimensions_of_bonding": 3, "is_polar": false, "nearest_neighbours_Å": {"Cr–O": 2.02, "Np–O": 2.15, "Ba–O": 2.95}, "neighbours": {"Ba1": "12 O (6 at 2.99 and 6 at 3.02 Å) [BaO₁₂ cuboctahedron]", "Ba2": "12 O (3 at 2.95, 6 at 2.99 and 3 at 3.05 Å) [BaO₁₂ cuboctahedron]", "Cr": "6 O at 2.02 Å [CrO₆ octahedron]", "Np": "6 O (3 at 2.15 and 3 at 2.20 Å) [NpO₆ octahedron, angles 86 to 93°]", "O1": "2 Np at 2.20 Å (180° apart) and 4 Ba (2 at 2.99 and 2 at 3.05 Å)", "O2": "1 Cr at 2.02 Å, 1 Np at 2.15 Å and 4 Ba (1 at 2.95, 2 at 2.99 and 1 at 3.02 Å)"}, "shortest_distances_of_other_pairs_Å": {"Ba–Np": 3.51, "Ba–Cr": 3.65}, "lowest_mixture_of_other_formulas": [{"formula": "BaNpO3", "space_group": "Pnma", "share_of_atoms": 0.5, "formation_energy_eV_per_atom": -3.433, "structure_is_by_analogy": true}, {"formula": "Ba2NpO5", "space_group": "C2/c", "share_of_atoms": 0.267, "formation_energy_eV_per_atom": -3.254, "structure_is_from": "Alexandria"}, {"formula": "BaCr2O4", "space_group": "Pmmn", "share_of_atoms": 0.233, "formation_energy_eV_per_atom": -2.631, "structure_is_from": "the Materials Project"}], "energy_above_that_mixture_meV_per_atom": 4}, "structure": {"cell": {"a": 5.983, "c": 7.373}, "sites": [["Ba", "1a", 0, 0, 0], ["Ba", "2d", "1/3", "2/3", 0.3402], ["Cr", "1b", 0, 0, 0.5], ["Np", "2d", "1/3", "2/3", 0.8159], ["O", "3e", 0.5, 0, 0], ["O", "6i", 0.1593, 0.8407, 0.6573]], "relaxed_in": "r²SCAN", "before_relaxation": {"source": "a calculated one from the Alexandria database", "space_group": "P-3m1", "cell": {"a": 6.027, "c": 7.433}, "sites": [["Ba", "1a", 0, 0, 0], ["Ba", "2d", "1/3", "2/3", 0.3425], ["Cr", "1b", 0, 0, 0.5], ["Np", "2d", "1/3", "2/3", 0.8209], ["O", "3e", 0.5, 0, 0], ["O", "6i", 0.1612, 0.8388, 0.6599]]}}, "notes_on_the_results": {"notes": ["Through its 12 O, Ba1 shares faces with 6 Ba, 2 Cr and 6 Np, and corners with 12 Ba. Through its 12 O, Ba2 shares faces with 6 Ba, 3 Cr and 5 Np, and corners with 12 Ba. Through its 6 O, Cr shares faces with 8 Ba, and corners with 6 Np. Through its 6 O, Np shares faces with 8 Ba, and corners with 3 Cr and 3 Np (Np–O–Np 180°).", "The formation energy is relative to bcc Ba, antiferromagnetic bcc Cr, α-Np and O₂ molecules.", "Relaxing the crystal in its magnetic order failed or led to another order, so its structure is not its own minimum.", "A distortion to a lower symmetry strains the crystal by up to 0.4% and shifts atoms by up to 0.09 Å, which is averaged out in the structure that is given. Before that averaging, half of Np has 6 O at 2.11 to 2.20 Å and half has 6 O at 2.16 to 2.27 Å; half of Cr has 6 O (4 at 2.00 and 2 at 2.04 Å) and half has 6 O (2 at 1.99 and 4 at 2.04 Å).", "Both edges of the gap belong to the majority spin. Its gap is called direct or indirect in the zone of the magnetic cell, which is twice as large as the crystal's primitive cell and folds its bands. r²SCAN puts the filled 5f levels of neptunium too high and the empty ones too low, so the real gap may be much wider than r²SCAN's, as it was by 1.5 to 2 eV in our tests of three dioxides.", "Spin–orbit coupling changes the gap by at most a third, and on average narrows the direct gaps by under a third of the least one, so the bands are taken not to be inverted by it."]}, "run_times": {"relaxation_and_ground_state": ["The learned potential PET-OMat, first guess at the structure, which DFT may not use (15 atoms): 7 s on 4 vCPUs (Intel Xeon).", "r²SCAN single point, 6 runs (15 atoms): from 25 s (48 k-points, spin-polarised) to 1.9 min (144 k-points, spin-polarised, light settings) on 4 vCPUs (Intel Xeon), summing to 5.7 min.", "r²SCAN single point, 18 runs (spin-polarised): from 19 s (30 atoms, 72 k-points, light settings) to 14 min (30 atoms, 80 k-points) on 16 vCPUs, summing to 46 min.", "r²SCAN relaxation, 10 runs (spin-polarised): from 77 s (15 atoms, 240 k-points, 7 steps) to 15 min (30 atoms, 48 k-points, 12 steps) on 16 vCPUs (Intel Xeon), summing to 83 min.", "r²SCAN single point with band energies, 4 runs (30 atoms, spin-polarised): from 6.3 min (32 k-points, bands at 16 k-points) to 13 min (80 k-points, bands at 113 k-points) on 16 vCPUs (Intel Xeon), summing to 38 min.", "r²SCAN+SOC single point with band energies, 2 runs (30 atoms, 32 k-points): 16 min (bands at 16 k-points) and 47 min (with a search for the band edges over many further k-points) on 16 vCPUs (Intel Xeon).", "Together these used 61 vCPU-hours."]}}